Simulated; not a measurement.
{"formula": "ZnTe", "space_group": "F-43m", "property": "an insulator's gap by GW with its levels iterated, and r²SCAN's screening held", "method": {"name": "evGW₀, starting from the crystal as relaxed in r²SCAN+rVV10", "program": "VASP 6.6.1; our DFT code", "as_run": ["evGW₀, by VASP on top of our DFT code's G₀W₀, on the structure that r²SCAN+rVV10 relaxed in our DFT code, without spin–orbit coupling or phonons. The levels in G are iterated, while the orbitals and the screening stay r²SCAN's."], "by_quantity": ["band gap, least direct gap: evGW₀"], "in_general": "The quasiparticle levels are put back into the Green's function until they reproduce themselves, while the orbitals and the screening stay r²SCAN's. That suits s and p semiconductors, and fails where r²SCAN's bands are poor. Spin–orbit coupling and phonons are left out. On nine simple solids it missed measured gaps, with phonons' effect removed, by 0.1 eV on average and 0.4 at worst. Our DFT code calculates the first step and VASP the further cycles. Our own scripts extrapolate the first step in plane waves and k-points, add the cycles' change, and interpolate onto denser bands."}, "notes": ["evGW₀, by VASP on top of our DFT code's G₀W₀, on the structure that r²SCAN+rVV10 relaxed in our DFT code, without spin–orbit coupling or phonons. The levels in G are iterated, while the orbitals and the screening stay r²SCAN's.", "Convergence: the first step is our DFT code's, extrapolated in its k-mesh and basis. What the cycles add to it is VASP's, on 64 k-points with the screening cut off at 100 eV. The numerical error is about ±0.10 eV, its largest part from the first step's extrapolations.", "Spin–orbit coupling on Te can narrow the gap by tenths of an eV or more where its p or d states form a band edge, above all a degenerate one."], "structure": {"cell": {"a": 6.082}, "sites": [["Zn", "4a", 0, 0, 0], ["Te", "4c", 0.25, 0.25, 0.25]], "relaxed_in": "r²SCAN+rVV10", "starting_structure": "a measured one from the Crystallography Open Database"}, "values": {"band_gap_by_evGW₀_in_eV": 2.78, "least_direct_gap_by_evGW₀_in_eV": 2.78}, "notes_on_the_results": {"notes": ["Band gap by evGW₀: 2.78 eV, direct, at Γ.", "Between the two edge states r²SCAN gives a gap of 1.87 eV, one step of GW from it gives 2.64 and evGW₀ gives 2.78.", "One step keeps only the share Z of the correction, 0.78 at the top and 0.80 at the bottom, and iterating the levels restores part of the rest."], "on_the_method": {"caveats": ["The numerical error is about ±0.10 eV, its largest part from the first step's extrapolations."], "uncertainty_of_the_calculation": {"band gap": "0.1 eV"}}}, "run_times": {"this_calculation": ["Our DFT code, G₀W₀@r²SCAN quasiparticle energies with their ground state, 6 runs (2 atoms): from 2 s (2×2×2 k-mesh, 142 bands, 100 eV screening cutoff) to 3.7 min (2×2×2 k-mesh, 1,895 bands, 600 eV screening cutoff) on 4 vCPUs (Intel Xeon), summing to 5.8 min."]}}